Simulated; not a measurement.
{"material": "amorphous C₉₅H₅ at 3.186 g/cm³", "nominal_atomic_percent": {"C": 95.0, "H": 5.0}, "how_its_cells_were_made": "Learned potentials (NEPs) cooled 6 melts of about 104 atoms (starting temperature 4000 K) at 35 to 560 K/ps, at the stated density. Of several coolings of each, the amorphous one of lowest energy was annealed by the learned potential PET-MAD. The amorphous ones were 6 from NEP89. VASP, in r²SCAN+rVV10 without spin, then relaxed each glass's atoms at 0 K. Springs hindered gas molecules from forming while it was hot. The density is an input. So fast a quench leaves far more dangling bonds than a real film has, and the composition may really crystallise or unmix.", "cell": "Number 2 of 6. One cell's values scatter about the glass's.", "atoms_in_the_cell": {"C": 98, "H": 4}, "structure": {"method": "A learned potential's quench, last relaxed in r²SCAN+rVV10 by our DFT code.", "cubic_cell_side_angstrom": 8.507, "positions_angstrom": {"C": [[7.04, 8.14, 8.37], [1.48, 2.89, 0.42], [0.03, 2.48, 2.65], [1.57, 7.79, 1.87], [4.36, 1.41, 8.45], [7.37, 3.47, 8.49], [3.23, 2.43, 2.23], [2.85, 7.02, 1.74], [2.39, 5.77, 1.37], [5.01, 3.5, 5.9], [5.95, 0.36, 3.02], [0.61, 5.42, 4.63], [3.09, 4.69, 1.66], [0.96, 7.38, 3.25], [5.72, 1.55, 3.96], [7.4, 3.04, 3.44], [1.93, 0.66, 1.49], [6.03, 2.8, 3.06], [3.78, 3.03, 3.55], [0.81, 0.79, 7.93], [0.43, 0.92, 4.48], [0.74, 7.78, 8.03], [4.19, 7.37, 1.91], [8.21, 1.46, 7.14], [4.62, 4.81, 2.08], [1.73, 5.82, 6.89], [7.44, 0.25, 2.35], [1.31, 0.03, 5.34], [0.88, 1.44, 0.78], [3.17, 7.52, 7.89], [8.08, 1.56, 1.61], [4.42, 3.91, 8.35], [2.39, 3.48, 6.61], [0.53, 7.24, 0.93], [1.78, 6.01, 5.21], [7.63, 7.45, 4.7], [1.42, 3.41, 3.82], [0.93, 3.72, 2.42], [5.61, 1.38, 7.43], [4.6, 0.31, 2.29], [7.01, 2.15, 0.71], [3.81, 5.05, 7.9], [3.84, 2.67, 7.88], [5.0, 3.9, 3.4], [7.77, 6.02, 4.42], [0.32, 5.95, 3.27], [7.22, 5.16, 1.74], [6.06, 2.63, 6.42], [8.01, 7.42, 7.28], [0.57, 5.21, 7.98], [2.38, 2.59, 7.81], [2.4, 1.3, 2.73], [2.75, 4.83, 7.06], [7.85, 5.89, 7.36], [5.28, 4.58, 4.81], [4.2, 5.64, 5.0], [3.74, 1.45, 5.64], [5.39, 6.64, 7.31], [5.15, 7.63, 6.13], [5.32, 3.95, 0.97], [6.42, 5.58, 7.71], [6.94, 1.12, 8.06], [1.13, 1.91, 3.56], [4.51, 1.65, 1.44], [4.18, 1.67, 4.23], [6.56, 4.6, 0.48], [5.73, 2.56, 1.55], [3.36, 7.8, 4.28], [0.21, 5.08, 2.04], [5.25, 0.61, 6.21], [2.16, 1.16, 7.44], [7.48, 7.64, 1.28], [2.26, 3.44, 1.6], [6.35, 1.41, 5.39], [4.32, 7.09, 5.15], [0.37, 3.68, 8.24], [2.75, 3.89, 4.12], [6.8, 4.92, 5.01], [1.93, 7.41, 4.52], [8.26, 8.04, 5.91], [2.33, 0.95, 6.01], [7.2, 3.46, 6.95], [3.15, 0.44, 8.34], [7.63, 3.75, 4.51], [6.56, 6.47, 1.77], [7.07, 4.9, 6.53], [5.18, 6.32, 1.95], [0.07, 2.91, 6.97], [7.86, 0.99, 5.71], [0.94, 5.77, 0.9], [3.79, 2.82, 6.31], [1.09, 3.22, 5.99], [4.19, 6.47, 7.9], [2.93, 5.13, 4.69], [3.56, 0.54, 3.44], [8.3, 8.32, 3.6], [0.53, 3.95, 4.83], [1.96, 7.11, 7.51]], "H": [[6.58, 7.64, 4.88], [6.02, 7.8, 8.29], [6.78, 4.62, 2.54], [5.92, 7.94, 3.57]]}}, "density": {"method": "It's an input.", "g_per_cm3": 3.19}, "pressure": {"method": "The static pressure at that density, in r²SCAN+rVV10 by our DFT code.", "known_error": "It was within 1.5 GPa of VASP's in 19 films. It depends on the quench, and isn't a prediction of a deposited film's stress.", "caution": "Some of these results are doubtful; see the notes after them.", "gpa": 10.3, "notes_on_the_results": {"caution": ["At this density the quenched network is strongly compressed, so the values below aren't those of a film that is free of stress."]}}, "thermal_conductivity": {"method": "Calculated by the harmonic theory of Allen and Feldman, in r²SCAN+rVV10 without spin, by our plane-wave PAW DFT code. That relaxed the cell's atoms again at its volume, to 0.003 eV/Å, and found its force constants by perturbation theory, at 500 eV and the k-point (¼, ¼, ¼). They were interpolated to 4×4×4 wavevectors. The long-ranged forces of the Born charges are left out in this cell, where the filled and empty levels at that k-point, which may be a defect's, lie within 0.5 eV, and the levels there are smeared by 0.05 eV. A mode's diffusivity sums its couplings to the others by the heat flux, and we gave that sum's delta function a Gaussian's standard deviation of 3.1 meV, which is four spacings of the lower half of the modes. The modes have Bose–Einstein statistics, and the structure is frozen at every temperature. Anharmonicity, the long free paths of sound waves, any electrons' heat and a film's interfaces are left out.", "known_error": "It failed its check, and can read far too low. For 17 films of silicon nitride, silicon and carbon at room temperature, it gave a median 0.7 of the measured value, and 0.4 to 1.0 for eight in ten. It told them apart no better than one constant does. Hydrogenated silicon came out at a third of the measured value, and a bulk diamond-like carbon at under a tenth. Three carbon films read 0.8 to 1.5 at room temperature, and 0.4 to 0.9 at 100 K.", "cautions": ["Some of these results are doubtful; see the notes after them."], "at_300_k_w_per_m_k": 2.37, "along_x_y_and_z_at_300_k_w_per_m_k": [2.5, 2.7, 1.92], "by_temperature_w_per_m_k": {"100 K": 0.458, "150 K": 0.932, "200 K": 1.45, "250 K": 1.94, "300 K": 2.37, "400 K": 3.05, "500 K": 3.5, "600 K": 3.81}, "notes_on_the_results": {"cautions": ["In this cell, halving or doubling the Gaussian changes the value at 300 K by 17%.", "In this cell, halving or doubling the Gaussian changes the value at 100 K by 52%."]}}, "run_times": ["r²SCAN+rVV10 relaxation, perturbation theory and Allen–Feldman sums in our DFT code (102 atoms): 261 s on 16 vCPUs (AMD EPYC)."]}